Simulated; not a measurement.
{"formula": "NaLi2TaSe4", "space_group": "P-42m", "property": "spin–orbit splittings at the band edges", "method": {"name": "r²SCAN with spin–orbit coupling", "program": "dft", "known_error": "In our tests on 11 semiconductors with no atom heavier than tellurium, r²SCAN's split-off energies were typically 5% under the measured ones (in Carrier and Wei, arXiv:cond-mat/0403409), while its gaps are usually too narrow, and its spin splittings have had only one test against measurement (Sakano et al., arXiv:1205.3005)."}, "notes": ["The bands, and so the gap, were made self-consistent with spin–orbit coupling, with no atom moved.", "Coordinates of k are in the reciprocal axes of the conventional cell.", "The remaining notes are on the crystal's structure and ground state.", "The gap in r²SCAN+rVV10 is typically 20 to 30% too narrow, by our tests."], "values": {"r²SCAN_gap_without_the_coupling_eV": 2.86, "r²SCAN_gap_with_the_coupling_eV": 2.84, "valence_top_at": "R", "conduction_bottom_at": "near k = (0.02, 0, 0)", "valence_spin_splitting_meV": 0, "valence_spin_splitting_coefficient_α_eV_Å": 0.06, "conduction_spin_splitting_meV": 5, "conduction_spin_splitting_coefficient_α_eV_Å": 0.11}, "structure": {"cell": {"a": 6.218, "c": 7.001}, "sites": [["Na", "1a", 0, 0, 0], ["Li", "2f", 0.5, 0, 0.5], ["Ta", "1c", 0, 0, 0.5], ["Se", "4n", 0.2257, 0.2257, 0.307]], "relaxed_in": "r²SCAN+rVV10", "starting_structure": "a calculated one from the Open Quantum Materials Database"}, "ground_state": {"method": "r²SCAN+rVV10", "program": "dft", "energy_above_hull_meV_per_atom": 66, "magnetic_order": "none"}, "notes_on_the_results": {"notes": ["Without the coupling, neither edge is a threefold level that lies clear of the other bands, so no split-off energy is given.", "Spins at the valence edge: the band's two branches lie within 1 meV of each other. Near R they part by 2αk, with a linear coefficient α of 0.06 eV Å along [1 0 0], under 0.05 along [0 0 1], and next to nothing at right angles to both. The spins turn the opposite way to k as k goes round the point, in Dresselhaus's pattern. Their component along any one axis makes up at most 80% of their squared length, with each direction of k weighted by its splitting squared. The points that are equivalent to it, or nearly, have other axes, and over them all the share is 40%. Rashba's pattern makes up 0% of the spins' squared length, with the same weights.", "Spins at the conduction edge: the band's two branches lie 4.5 meV apart. The edge lies 0.021 Å⁻¹ from Γ, where time reversal makes them meet, and under 1 meV lower than the band there. Near Γ they part by 2αk, with a linear coefficient α of 0.11 eV Å across [0 0 1] and next to nothing along it. The spins turn the opposite way to k as k goes round the point, in Dresselhaus's pattern. Their component along any one axis makes up at most 50% of their squared length, with each direction of k weighted by its splitting squared. Rashba's pattern makes up 0% of the spins' squared length, with the same weights."]}, "run_times": {"this_property": ["r²SCAN single point, 2 runs (8 atoms): 5 s (36 k-points) and 8 s (150 k-points) on 4 vCPUs (AMD EPYC).", "r²SCAN single point with band energies, 2 runs (8 atoms, 36 k-points): 17 s (bands at 28 k-points) and 20 s (bands at 43 k-points) on 4 vCPUs (Intel Xeon).", "r²SCAN+SOC single point with band energies (8 atoms, 36 k-points, with a search for the band edges over many further k-points): 28 s on 16 vCPUs (Intel Xeon).", "Together these used 11 vCPU-minutes."]}}